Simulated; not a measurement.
{"formula": "Ag5BiSe4", "space_group": "Immm", "property": "Seebeck coefficient against doping and temperature", "of": {"carriers": "holes"}, "method": {"name": "Boltzmann equation at a constant relaxation time, on HSE06's bands with spin–orbit coupling, as our own script fitted them to its levels and r²SCAN's", "program": "The DFT code and BoltzTraP2 26.3.1", "known_error": "In our tests on five undoped semimetals at 300 K, it had the wrong sign in two, and missed the measured coefficients by 8 to 79 μV/K, while it gave another, Fe₂VAl, a false gap of about 1 eV. In our tests on 16 doped crystals with gaps under 1 eV in r²SCAN, it missed 66 measured coefficients by 20 μV/K in the median, and nine in ten by under 70."}, "notes": ["BoltzTraP2 interpolated the bands from 688 k-points that symmetry leaves distinct, and misses further points near the edges by about 1 meV.", "Each mass is that of one parabolic band with as many holes and the same conductivity or Seebeck coefficient. Those are of the holes alone, and count the undoped crystal's own among them.", "While one sign of carrier conducts, the coefficient depends on how the relaxation time changes with energy, and not on its length. The second set of values has scattering in proportion to the density of states, which in doped crystals missed measurements by more, nearly always falling short, and sometimes had the wrong sign.", "The highest power factor is sought among the dopings of 10¹⁷ to 10²¹ per cm³ that give the coefficient the carriers' own sign, and leave the Fermi level within 0.5 eV of the gap.", "Doping only moves the Fermi level in the static crystal's bands, which is crude at 10²¹ per cm³. Phonon drag and polarons are left out, and whether the crystal can be so doped or so heated isn't calculated.", "The remaining notes are on the crystal's structure and ground state.", "The ground state's two gaps alone don't show whether spin–orbit coupling has inverted the bands.", "r²SCAN puts Cu's and Ag's filled d levels too high, so such a compound's gap is typically 0.6 to 1.1 eV too narrow, and can close.", "With spin–orbit coupling a gap in r²SCAN is usually too narrow, unless the bands are inverted, so it needn't be nearer the real one than the gap without."], "caution": "Some of these results are doubtful; see the notes after them.", "structure": {"cell": {"a": 4.201, "b": 7.877, "c": 14.609}, "sites": [["Ag", "2a", 0, 0, 0], ["Ag", "8l", 0, 0.2338, 0.3161], ["Bi", "2d", 0.5, 0, 0.5], ["Se", "4h", 0, 0.2701, 0.5], ["Se", "4j", 0.5, 0, 0.2974]], "relaxed_in": "r²SCAN", "starting_structure": "a calculated one from the Alexandria database"}, "values": {"net_doping_per_cm3": [1e+18, 1e+19, 1e+20, 1e+21], "seebeck_coefficient_microvolt_per_K": {"300 K": [557, 360, 171, 28], "600 K": [162, 399, 235, 55], "900 K": [37, 154, 258, 80]}, "seebeck_coefficient_with_scattering_by_density_of_states_microvolt_per_K": {"300 K": [514, 318, 140, 15], "600 K": [-132, 314, 211, 32], "900 K": [-140, -47, 214, 50]}, "seebeck_coefficient_by_axis_microvolt_per_K": {"a": {"300 K": [565, 368, 178, 27], "600 K": [151, 401, 238, 52], "900 K": [34, 151, 257, 74]}, "b": {"300 K": [544, 347, 159, 29], "600 K": [180, 393, 228, 58], "900 K": [48, 163, 255, 83]}, "c": {"300 K": [599, 402, 214, 63], "600 K": [258, 471, 301, 127], "900 K": [-97, 83, 342, 176]}}, "conductivity_over_relaxation_time_1e18_per_ohm_m_s": {"300 K": [0.095, 0.94, 9.0, 68], "600 K": [0.3, 0.88, 8.1, 63], "900 K": [1.8, 1.9, 7.4, 56]}, "conductivity_over_relaxation_time_by_axis_1e18_per_ohm_m_s": {"a": {"300 K": [0.17, 1.7, 17, 130], "600 K": [0.59, 1.7, 16, 120], "900 K": [3.4, 3.7, 14, 110]}, "b": {"300 K": [0.11, 1.1, 9.9, 67], "600 K": [0.31, 0.93, 8.4, 62], "900 K": [1.7, 1.9, 7.6, 57]}, "c": {"300 K": [0.0016, 0.016, 0.18, 3.2], "600 K": [0.0067, 0.023, 0.23, 3.5], "900 K": [0.078, 0.079, 0.3, 4.0]}}, "undoped_seebeck_coefficient_microvolt_per_K": {"300 K": 61, "600 K": 37, "900 K": 22}, "undoped_seebeck_coefficient_with_scattering_by_density_of_states_microvolt_per_K": {"300 K": -353, "600 K": -228, "900 K": -148}, "undoped_seebeck_coefficient_by_axis_microvolt_per_K": {"a": {"300 K": 22, "600 K": 25, "900 K": 20}, "b": {"300 K": 125, "600 K": 59, "900 K": 34}, "c": {"300 K": 702, "600 K": 107, "900 K": -117}}, "undoped_conductivity_over_relaxation_time_1e18_per_ohm_m_s": {"300 K": 0.0022, "600 K": 0.29, "900 K": 1.8}, "undoped_conductivity_over_relaxation_time_by_axis_1e18_per_ohm_m_s": {"a": {"300 K": 0.0042, "600 K": 0.57, "900 K": 3.4}, "b": {"300 K": 0.0024, "600 K": 0.3, "900 K": 1.7}, "c": {"300 K": 2.3e-05, "600 K": 0.006, "900 K": 0.079}}, "undoped_carriers_of_each_sign_per_cm3": {"300 K": 1.2e+16, "600 K": 1.7e+18, "900 K": 1.2e+19}, "fermi_level_below_the_valence_band_top_eV": {"300 K": [-0.11, -0.05, 0.02, 0.22], "600 K": [-0.22, -0.15, -0.02, 0.21], "900 K": [-0.25, -0.22, -0.08, 0.19]}, "conductivity_mass_in_electron_masses": {"300 K": [0.3, 0.3, 0.31, 0.42], "600 K": [0.34, 0.34, 0.35, 0.45], "900 K": [0.38, 0.38, 0.39, 0.5]}, "seebeck_mass_in_electron_masses": {"300 K": [1.6, 1.6, 1.6, 0.94], "600 K": [1.4, 1.4, 1.4, 0.94], "900 K": [1.3, 1.3, 1.2, 0.92]}, "highest_power_factor_over_relaxation_time_1e10_W_per_m_K2_s": {"300 K": 27, "600 K": 50, "900 K": 63}, "doping_at_that_power_factor_per_cm3": {"300 K": 1e+20, "600 K": 2e+20, "900 K": 3e+20}, "seebeck_coefficient_at_that_power_factor_microvolt_per_K": {"300 K": 157, "600 K": 172, "900 K": 178}, "gap_of_these_bands_eV": 0.43}, "ground_state": {"method": "r²SCAN", "program": "dft", "energy_above_hull_meV_per_atom": 65, "magnetic_order": "none"}, "notes_on_the_results": {"notes": ["The bands are r²SCAN's, corrected by a fit to HSE06's own levels at 48 k-points. Near the edges the fit misses a point that is left out of it by about 6 meV, on average.", "The bands have a gap of 0.43 eV, against a gap of 0.09 eV in r²SCAN with spin–orbit coupling. HSE06 was made self-consistent on a thin k-mesh, which can widen a narrow gap by about 0.05 eV.", "Within 0.3 eV of their top, the valence bands have maxima at a point near k = (0.19, 0.48, 0.04) (2 valleys) and at the zone-boundary point k = (0, 0, 1) (one valley, 0.03 eV lower). Here k is in the reciprocal axes of the conventional cell. Valleys with a barrier of under 15 meV between them count as one.", "The undoped crystal's own electrons and holes change the coefficient by 10 μV/K or more up to 10¹⁹ per cm³ at 600 K and up to 10²⁰ at 900 K, and the second set's often at heavier doping and lower temperature too. Those values hang on the gap, and on giving electrons and holes the same relaxation time.", "The undoped values hang on the gap, and the coefficient above all on the assumption that electrons and holes have the same relaxation time. At 300, 600 and 900 K the two sets disagree even in its sign, so the bands alone don't settle it. At 300 K they hold only for a perfect crystal, since a real one's defects can outnumber so few carriers.", "The values without an axis are for grains of all orientations side by side. It can conduct under 5% as well along c as it does at best, so the coefficient there is of little use, and a few carriers of the other sign can set it."]}, "run_times": {"this_property": ["r²SCAN+SOC single point with band energies, 13 runs (10 atoms, 80 k-points): from 31 s (bands at 6 k-points) to 3.5 min (bands at 84 k-points) on 16 vCPUs (AMD EPYC), summing to 28 min.", "Gaussian-process model of a hybrid's correction to the bands, 4 runs: 2 s each on 4 vCPUs (AMD EPYC), summing to 8 s.", "HSE06+SOC single point with band energies, 4 runs (10 atoms, 16 k-points, light settings): from 5.2 min to 12 min (both of those: bands at 9 k-points) on 16 vCPUs (AMD EPYC), summing to 32 min.", "BoltzTraP2, band interpolation and Boltzmann transport (10 atoms, 7 bands, 688 irreducible k-points): 17 s on 4 vCPUs (AMD EPYC).", "BoltzTraP2, band interpolation and search for valleys (10 atoms, 7 bands, 688 irreducible k-points): 14 s on 4 vCPUs (AMD EPYC).", "Together these used 16 vCPU-hours."]}}